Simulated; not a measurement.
{"material": "AlN with Zr on 6.25% of the cation sites and compensating vacancies on 2.08% of the cation sites, as a (0001) film at +3% biaxial strain", "wanted": "its permittivity, stiffness and piezoelectric constants", "series": ["AlN with 3 X on cation sites and 1 cation vacancy, in a cell of 48 formula units, as a film at +3% strain: the element X changes", "AlN with 3 Zr on cation sites and 1 cation vacancy, in a cell of 48 formula units, as a film: the strain changes"], "method": "Plane-wave PAW DFT in our DFT code, at 0 K, in a neutral periodic cell of 48 formula units, Al44Zr3N48, with a smooth cutoff centred at 570 eV (510 in HSE06). Structures were searched with the learned potential PET-MAD, and relaxed on the forces of r²SCAN+rVV10. The cations are in one fixed quasi-random arrangement. Vacancies and guest anions are on the lowest sites that a search of the stress-free phase found. The film is a bulk cell with no surfaces, whose plane is held at this strain from the same composition's stress-free wurtzite phase (positive is tensile). Its height is free. Values in r²SCAN, PBEsol and LDA are each relaxed again in that functional, on its own lattice. Gaps are between the last filled and the first empty level on four k-points that include Γ, after a search for lower electronic states, and HSE06's are on the r²SCAN+rVV10 structures. Optical permittivities and Born charges are by perturbation theory, on k-points that our DFT code refines. The ions' harmonic response, the stiffness and the Berry phases are by finite differences on the k-point (¼, ¼, ¼).", "definitions": "Permittivities are relative and at fixed strain, stiffnesses are at fixed field, and piezoelectric constants are the proper ones. All are those of one domain, with no part from moving walls, hopping defects or a change of phase. Axis 3 is c, from a cation to the anion that it bonds along c, and the tensors are averaged about it. d33f = e33/C33 and e31f = e31 − e33·C13/C33 are a clamped film's, kt² = e33²/(e33² + ε₀·ε33·C33), and the sound speed is the longitudinal one at open circuit. Stiffnesses are the slopes of the stress in the strained state, and C13 is that of σ3. The effective polar frequency is that at which one vibration with all the Born charges' strength would give the ions' part of the permittivity. The shifts are means along axis 3, for a field or a strain along it, and linearity is tested only there. Coordinations are Hoppe's effective ones.", "known_errors": ["Mean errors of r²SCAN+rVV10 against measurements at room temperature, with marks that were set beforehand: undoped wurtzites' stiffness, 5% on 15 values (mark 10%); undoped wurtzites' piezoelectric constants, 17% on 6 values (mark 20%); undoped wurtzites' static permittivity, 8% on 5 values (mark 15%); AlScN's stiffness, 5% on 14 values (mark 10%) and 8% on 6 changes with doping (mark 50%); AlScN's piezoelectric constants e, 10% on 11 values (mark 20%) and 22% on 2 changes with doping (mark 50%); AlScN's piezoelectric constants d, 13% on 7 values (mark 30%); d33 in wurtzite alloys other than AlScN, 57% on 4 values (mark 30%), which misses; their gain in d33, 37% on 6 changes with doping (mark 50%); AlN alloys' coupling, 36% on 7 values (mark 30%) and 65% on 2 changes with doping (mark 50%), which misses; AlN alloys' sound speed, 6% on 5 values (mark 7%) and 20% on 3 changes with doping (mark 50%); AlN alloys' static permittivity, 19% on 8 values (mark 20%); wurtzites' optical permittivity, 12% on 11 values (mark 10%) and 37% on 5 changes with doping (mark 50%), which misses.", "For AlN and its alloys alone, the sizes were off by these amounts: static permittivity −35 to +15% (9 values); constants e −13 to +24% (14 values); constants d −22 to +28% (9 values); coupling −4 to +94% (7 values); stiffness −16 to +14% (19 values); optical permittivity −6 to −3% (3 values).", "Most alloys' measured values are films' or resonators', and laboratories differ by up to about half, so that error may not all be the method's. Strained films, GaN's piezoelectric constants and hosts other than AlN, GaN and ZnO weren't checked against measurements.", "Against denser k-meshes, in three alloys, the semilocal permittivities, stiffnesses and e33 moved by 0.2% at most, and the shears' e by under 2%.", "In 8 polar cells VASP, along our DFT code's patterns of shifts, differed on average by 12.6% in the ions' part of ε33, 1.2% in e33 and 0.3% in C33.", "In 12 nitride alloys, the standard deviation between two or three quasi-random arrangements was 0 to 8% in e33, 1 to 12% in d33f and 0 to 5% in ε33."], "phases": {"wurtzite": {"static_permittivity_33": {"r²SCAN+rVV10": 12.55, "r²SCAN": 12.5, "PBEsol": 13.65, "LDA": 13.37}, "static_permittivity_11": {"r²SCAN+rVV10": 8.89, "r²SCAN": 8.93, "PBEsol": 9.43, "LDA": 9.21}, "optical_permittivity_33": {"r²SCAN+rVV10": 4.72, "r²SCAN": 4.7, "PBEsol": 5.18, "LDA": 5.07}, "optical_permittivity_11": {"r²SCAN+rVV10": 4.53, "r²SCAN": 4.51, "PBEsol": 4.92, "LDA": 4.83}, "e33_C_per_m2": {"r²SCAN+rVV10": 2.76, "r²SCAN": 2.68, "PBEsol": 2.94, "LDA": 3.03}, "e31_C_per_m2": {"r²SCAN+rVV10": -0.47, "r²SCAN": -0.43, "PBEsol": -0.52, "LDA": -0.55}, "e15_C_per_m2": {"r²SCAN+rVV10": -0.09, "r²SCAN": -0.07, "PBEsol": -0.11, "LDA": -0.13}, "d33f_pm_per_V": {"r²SCAN+rVV10": 11.78, "r²SCAN": 11.32, "PBEsol": 14.35, "LDA": 14.27}, "e31f_C_per_m2": {"r²SCAN+rVV10": -1.77, "r²SCAN": -1.65, "PBEsol": -2.11, "LDA": -2.22}, "thickness_coupling_kt2_percent": {"r²SCAN+rVV10": 22.6, "r²SCAN": 21.6, "PBEsol": 25.9, "LDA": 26.8}, "C33_GPa": {"r²SCAN+rVV10": 234, "r²SCAN": 237, "PBEsol": 205, "LDA": 213}, "C11_GPa": {"r²SCAN+rVV10": 323, "r²SCAN": 321, "PBEsol": 302, "LDA": 317}, "C12_GPa": {"r²SCAN+rVV10": 106, "r²SCAN": 102, "PBEsol": 105, "LDA": 112}, "C13_GPa": {"r²SCAN+rVV10": 111, "r²SCAN": 108, "PBEsol": 111, "LDA": 117}, "C44_GPa": {"r²SCAN+rVV10": 126, "r²SCAN": 126, "PBEsol": 117, "LDA": 122}, "sound_speed_along_c_km_per_s": {"r²SCAN+rVV10": 9.51, "r²SCAN": 9.52, "PBEsol": 9.11, "LDA": 9.22}, "gap_eV": {"r²SCAN+rVV10": 2.94, "r²SCAN": 2.94, "PBEsol": 2.53, "LDA": 2.52, "HSE06": 3.79}, "lattice_constants_A": {"r²SCAN+rVV10": [3.243, 4.841], "r²SCAN": [3.247, 4.853], "PBEsol": [3.253, 4.832], "LDA": [3.228, 4.79]}, "what_explains_them_in_r²SCAN+rVV10": {"c_over_a": 1.493, "mean_u": 0.3986, "least_and_most_buckling_of_a_column_A": [0.24, 0.55], "volume_per_cation_site_A3": 22.05, "density_g_per_cm3": 3.346, "by_element": {"Al": {"coordination": 4.0, "bond_A": 1.919, "bader_charge_e": 2.5, "born_charge_11_33_e": [2.58, 2.79], "shift_against_N_pm_per_MV_per_cm": 0.3, "shift_against_N_pm_per_percent_of_strain": 1.39}, "Zr": {"coordination": 4.1, "bond_A": 2.09, "bader_charge_e": 2.34, "born_charge_11_33_e": [3.7, 4.38], "shift_against_N_pm_per_MV_per_cm": 0.62, "shift_against_N_pm_per_percent_of_strain": 2.05}, "N": {"coordination": 3.9, "bond_A": 1.925, "bader_charge_e": -2.43, "born_charge_11_33_e": [-2.59, -2.83]}}, "mean_stress_in_the_plane_GPa": 11.4, "vacancies'_and_guest_anions'_sites": [{"what": "cation vacancy", "bonded_sites": ["N", "N", "N", "N"], "nearest_dopant_A": 3.1}], "effective_polar_frequency_11_33_per_cm": [608, 495], "ions'_part_of_the_permittivity_33": {"linear": 7.82, "between fields of ±1 MV/cm": 7.82}, "with_the_ions_clamped": {"e33_C_per_m2": -0.24, "C33_GPa": 390}, "ions'_part_of_e33_C_per_m2": {"linear": 3.0, "between strains of ±0.5%": 3.01}}}}, "changes": {"from": "AlN with Zr on 6.25% of the cation sites and compensating vacancies on 2.08% of the cation sites, as a (0001) film at 0% biaxial strain", "the wurtzite phase's static permittivity along c": {"r²SCAN+rVV10": 0.88, "r²SCAN": 0.79, "PBEsol": 1.07, "LDA": 1.12, "methods_agree_on_the_sign": "yes"}, "the wurtzite phase's e33, in C/m²": {"r²SCAN+rVV10": 0.67, "r²SCAN": 0.62, "PBEsol": 0.74, "LDA": 0.79, "methods_agree_on_the_sign": "yes"}, "the wurtzite phase's d33 with its plane clamped, in pm/V": {"r²SCAN+rVV10": 5.25, "r²SCAN": 4.85, "PBEsol": 6.77, "LDA": 6.9, "methods_agree_on_the_sign": "yes"}, "the wurtzite phase's thickness coupling kt², in %": {"r²SCAN+rVV10": 10.9, "r²SCAN": 10.2, "PBEsol": 12.9, "LDA": 13.6, "methods_agree_on_the_sign": "yes"}, "the wurtzite phase's C33, in GPa": {"r²SCAN+rVV10": -85, "r²SCAN": -81, "PBEsol": -85, "LDA": -92, "methods_agree_on_the_sign": "yes"}}, "r²SCAN+rVV10_structure_of_the_wurtzite_phase": {"cell_A": [[9.73, 0.0, 0.0], [0.0, 11.236, 0.0], [0.0, 0.0, 9.682]], "fractional_positions": {"Al": "0.0012 0.0033 0.0014; 0.1637 0.2534 0.0002; 0.0010 0.1667 0.2514; 0.1640 0.4182 0.2502; 0.9955 0.0005 0.5020; 0.1632 0.2563 0.5031; 0.9993 0.1681 0.7527; 0.1620 0.4201 0.7561; 0.9968 0.4985 0.0015; 0.1657 0.7473 0.0008; 0.0037 0.6652 0.2523; 0.1594 0.9122 0.2448; 0.9984 0.4987 0.5019; 0.1619 0.7456 0.5025; 0.9999 0.6658 0.7504; 0.1626 0.9157 0.7560; 0.3304 0.0007 0.0059; 0.4990 0.2481 0.0039; 0.3297 0.1725 0.2452; 0.4976 0.4112 0.2552; 0.5028 0.2487 0.4987; 0.3305 0.1652 0.7578; 0.3309 0.4993 0.0047; 0.4927 0.7565 0.9935; 0.3288 0.6674 0.2522; 0.5034 0.9158 0.2457; 0.3280 0.5023 0.4979; 0.5066 0.7444 0.5031; 0.3292 0.6706 0.7508; 0.5022 0.9161 0.7541; 0.6684 0.0007 0.0001; 0.8359 0.2511 0.0003; 0.6685 0.1651 0.2495; 0.8360 0.4091 0.2483; 0.6726 0.9989 0.5014; 0.8343 0.2494 0.5020; 0.6699 0.1618 0.7532; 0.8388 0.4180 0.7593; 0.8426 0.7588 0.9949; 0.8373 0.9190 0.2509; 0.6747 0.5024 0.4857; 0.8322 0.7497 0.5019; 0.6733 0.6693 0.7669; 0.8358 0.9177 0.7512", "Zr": "0.3316 0.9992 0.4859; 0.5033 0.4182 0.7453; 0.6680 0.6572 0.2073", "N": "0.0011 0.0021 0.1976; 0.1643 0.2525 0.1971; 0.0024 0.1658 0.4490; 0.1645 0.4187 0.4465; 0.0015 0.0012 0.6977; 0.1677 0.2520 0.7001; 0.0031 0.1645 0.9477; 0.1662 0.4197 0.9514; 0.9990 0.5011 0.1993; 0.1661 0.7478 0.1971; 0.9981 0.6648 0.4489; 0.1516 0.9086 0.4426; 0.0017 0.5017 0.6966; 0.1647 0.7531 0.6978; 0.0017 0.6673 0.9457; 0.1666 0.9155 0.9529; 0.3308 0.0006 0.2101; 0.4993 0.2461 0.2010; 0.3306 0.1799 0.4433; 0.4973 0.4159 0.4608; 0.3306 0.9980 0.7015; 0.5000 0.2333 0.6944; 0.3295 0.1635 0.9537; 0.4739 0.4033 0.9464; 0.3335 0.5007 0.2034; 0.4828 0.7556 0.1914; 0.3332 0.6695 0.4488; 0.5134 0.9097 0.4441; 0.3197 0.5087 0.6936; 0.5010 0.7497 0.7017; 0.3312 0.6668 0.9463; 0.4958 0.9232 0.9497; 0.6683 0.9977 0.1966; 0.8353 0.2439 0.1984; 0.6672 0.1641 0.4465; 0.8397 0.4117 0.4477; 0.6679 0.9969 0.6979; 0.8319 0.2476 0.6972; 0.6662 0.1657 0.9492; 0.8555 0.4046 0.9456; 0.6658 0.4819 0.2303; 0.8520 0.7576 0.1931; 0.6696 0.6699 0.4421; 0.8345 0.9169 0.4476; 0.6840 0.5105 0.6924; 0.8357 0.7528 0.7001; 0.6680 0.6930 0.9624; 0.8376 0.9236 0.9463"}}, "run_times": ["one phase's search with PET-MAD, and its r²SCAN+rVV10 relaxations in our DFT code, 2 runs (95 atoms): 582 to 1,042 s each on 4 vCPUs (AMD EPYC).", "one phase's r²SCAN+rVV10 relaxations in our DFT code as a clamped film, with starts and steps from PET-MAD (95 atoms): 166 s on 8 vCPUs (Intel Xeon).", "r²SCAN+rVV10 relaxations and responses to fields and strains, for 1 phase, in our DFT code (95 atoms): 726 s on 16 vCPUs (Intel Xeon).", "the phases relaxed again in r²SCAN, in our DFT code, with steps from PET-MAD (95 atoms): 103 s on 8 vCPUs (Intel Xeon).", "r²SCAN relaxations and responses to fields and strains, for 1 phase, in our DFT code (95 atoms): 925 s on 16 vCPUs (AMD EPYC 9755).", "the phases relaxed again in PBEsol, in our DFT code, with steps from PET-MAD (95 atoms): 104 s on 8 vCPUs (Intel Xeon).", "PBEsol relaxations and responses to fields and strains, for 1 phase, in our DFT code (95 atoms): 304 s on 16 vCPUs (Intel Xeon).", "the phases relaxed again in LDA, in our DFT code, with steps from PET-MAD (95 atoms): 77 s on 8 vCPUs (Intel Xeon).", "LDA relaxations and responses to fields and strains, for 1 phase, in our DFT code (95 atoms): 232 s on 16 vCPUs (Intel Xeon).", "HSE06 single points in our DFT code, with a search for lower electronic states (95 atoms): 269 s on 16 vCPUs (Intel Xeon)."]}